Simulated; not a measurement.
{"series": "BH2N(C(CH3)(NCH3))(CH3)* → BHN(C(CH3)(NCH3))(CH3)* + H*, on the clean faces of conductors", "what_changes": "the face", "about": "These values are gathered from the members' own records, and the series may have further members that aren't given here. A pair of members is compared in the methods that have both. The methods disagree on it if two put it in opposite orders, each by more than any stated margin, and it's otherwise too close to tell if one is within that margin. Signs are counted likewise. A percentage is null where the mean size is within the margin. Agreement between methods doesn't show that they're right.", "quantities": [{"quantity": "the reaction's energy, in eV", "methods_and_checks": ["Plane-wave PAW DFT. rev-vdW-DF2 made the structures and vibrations, from starts that learned potentials proposed, and r²SCAN+rVV10, optB88-vdW and RPBE are single points on those structures. optB88-vdW is close kin to rev-vdW-DF2, so their agreement shows little, and RPBE has no dispersion, so it binds large fragments too weakly. A star marks what is adsorbed. Each fragment is alone in its cell on a clean face, where a film that grows is crowded and rough. Energies are electronic, with no zero-point energy unless they say so. Against 9 binding energies of H, O and small molecules on Ru, Rh and Ir, derived from measurements, the mean absolute error was 0.33 eV (29% of the mean size) in rev-vdW-DF2, 0.49 (43%) in r²SCAN+rVV10, 0.33 (29%) in optB88-vdW and 0.29 (25%) in RPBE. In rev-vdW-DF2, all of them were too strong. RPBE's error is mostly that of NH₃ and two alkanes, which it binds too weakly or not at all. In rev-vdW-DF2, 7 differences between them of over 0.2 eV (0.61 on average) were 25% off, and 100% had the right sign. So rev-vdW-DF2 missed our pass mark (0.2 eV and 25%, with differences under 50% off and 85% right in sign). Trends between faces are barely tested. No measured case had a halogen, a precursor or a large ligand, or was on Mo or a compound."], "members": [{"member": "Co(0001)", "rev-vdW-DF2": 0.02, "r²SCAN+rVV10": 0.35, "optB88-vdW": 0.13, "RPBE": 0.43}, {"member": "Cu(111)", "rev-vdW-DF2": 0.43, "r²SCAN+rVV10": 0.39, "optB88-vdW": 0.48, "RPBE": 0.22}, {"member": "Ir(111)", "rev-vdW-DF2": -0.23, "r²SCAN+rVV10": -0.29, "optB88-vdW": -0.2, "RPBE": -0.28}, {"member": "Ni(111)", "rev-vdW-DF2": -0.15, "r²SCAN+rVV10": 0.07, "optB88-vdW": -0.12, "RPBE": -0.39}, {"member": "Rh(111)", "rev-vdW-DF2": -0.22, "r²SCAN+rVV10": -0.24, "optB88-vdW": -0.13, "RPBE": 0.08}, {"member": "Ru(0001)", "rev-vdW-DF2": -0.13, "r²SCAN+rVV10": -0.11, "optB88-vdW": -0.1, "RPBE": -0.12}, {"member": "Ru(10-11)", "rev-vdW-DF2": -0.34, "r²SCAN+rVV10": -0.41, "optB88-vdW": -0.28, "RPBE": -0.37}, {"member": "Ru(10-15)", "rev-vdW-DF2": -0.28, "r²SCAN+rVV10": -0.37, "optB88-vdW": -0.29, "RPBE": -0.77}], "agreement": {"margin": 0.05, "all methods but RPBE": {"on_each_member's_sign": {"agree": 6, "disagree": 1, "too_close_to_tell": 1}, "on_each_pair's_order": {"agree": 21, "disagree": 0, "too_close_to_tell": 7}}, "all methods": {"on_each_member's_sign": {"agree": 5, "disagree": 2, "too_close_to_tell": 1}, "on_each_pair's_order": {"agree": 19, "disagree": 6, "too_close_to_tell": 3}}, "r²SCAN+rVV10 against rev-vdW-DF2": {"on_each_member's_sign": {"agree": 6, "disagree": 1, "too_close_to_tell": 1}, "on_each_pair's_order": {"agree": 23, "disagree": 0, "too_close_to_tell": 5}, "mean_difference": 0.0363, "mean_absolute_difference_as_percent_of_the_mean_size": 47.2, "mean_absolute_difference_in_changes_between_members_as_percent_of_their_mean_size": 64.0}, "optB88-vdW against rev-vdW-DF2": {"on_each_member's_sign": {"agree": 7, "disagree": 0, "too_close_to_tell": 1}, "on_each_pair's_order": {"agree": 22, "disagree": 0, "too_close_to_tell": 6}, "mean_difference": 0.0488, "mean_absolute_difference_as_percent_of_the_mean_size": 22.8, "mean_absolute_difference_in_changes_between_members_as_percent_of_their_mean_size": 17.2}, "RPBE against rev-vdW-DF2": {"on_each_member's_sign": {"agree": 6, "disagree": 1, "too_close_to_tell": 1}, "on_each_pair's_order": {"agree": 19, "disagree": 5, "too_close_to_tell": 4}, "mean_difference": -0.0375, "mean_absolute_difference_as_percent_of_the_mean_size": 96.7, "mean_absolute_difference_in_changes_between_members_as_percent_of_their_mean_size": 133.3}}}, {"quantity": "the barrier, as the rise from the reactants to the highest of them, the top and the products, in eV", "methods_and_checks": ["Plane-wave PAW DFT. rev-vdW-DF2 made the structures and vibrations, from starts that learned potentials proposed, and r²SCAN+rVV10, optB88-vdW and RPBE are single points on those structures. optB88-vdW is close kin to rev-vdW-DF2, so their agreement shows little, and RPBE has no dispersion, so it binds large fragments too weakly. A star marks what is adsorbed. Each fragment is alone in its cell on a clean face, where a film that grows is crowded and rough. Energies are electronic, with no zero-point energy unless they say so. Against 15 barriers of small molecules on Ru, Rh, Ir and NiAl, derived from measurements (three are those of functionals that match molecular beams, one of them RPBE), the mean absolute error was 0.41 eV (46% of the mean size) in rev-vdW-DF2, 0.50 (55%) in r²SCAN+rVV10, 0.35 (39%) in optB88-vdW and 0.16 (18%) in RPBE. On average rev-vdW-DF2 put the 7 from the gas 0.56 eV (77%) too low, the 5 splittings on the surface 0.29 eV (31%) too low and the 3 recombinations 0.28 eV (22%) too high. In rev-vdW-DF2, 29 differences between them of over 0.2 eV (0.87 on average) were 58% off, and 86% had the right sign. So rev-vdW-DF2 missed our pass mark (0.2 eV and 25%, with differences under 50% off and 85% right in sign). RPBE met it. Trends between faces are barely tested. No measured case had a halogen, a precursor or a large ligand, or was on Mo or a silicide."]}]}